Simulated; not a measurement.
{"formula": "W2CoP3", "space_group": "C2/m", "property": "orbital make-up of the electronic states", "method": {"name": "r²SCAN, with Löwdin's projections of the states", "program": "our DFT code", "known_error": "In our tests on 61 crystals, our DFT code and VASP agreed within 0.05 eV on a centre and 1 point on a share nine times in ten, but another choice of orbitals often changes a share by 10 to 60% of itself, and typically moves a centre by 0.1 eV, or by 0.3 for an early metal's d and 0.7 for a metal's p."}, "notes": ["Our DFT code projects the states on free atoms' orbitals, made orthogonal by Löwdin's method, and our own script averages over energy, so counts and shares are approximate.", "A shell's centre is the mean energy of the middle 80% of its filled states, over all its element's atoms, and its marks are the means around their 10% and 90% points. Its count includes its share of the bonds, so a formally empty shell has one too.", "Energies are from the Fermi level, and states are counted down to −12 eV, or −17 for W 5d and P 3p. A shell may have gaps between its marks, so its centre is a mean and needn't be a level. Weight in a distant band can pull a mark far out, and the centre too.", "Densities of states are of both spins, and are converged to about 5%, except beside narrow peaks and in dips. Those at the Fermi level are averaged over about 0.1 eV, so beside a steep edge they take in its tail.", "The rest of the states lies in shells that aren't named, such as most elements' outer s, or in no orbital, as between the atoms. Most metals' empty p shells aren't projected on, so their neighbours' counts and shares take in part of that weight.", "These states are calculated without spin–orbit coupling, which would split W 5d.", "The remaining notes are on the crystal's structure and ground state.", "r²SCAN puts the magnetic metals Cr, Fe and Co too low in energy beside many of their compounds, so one that has been made can seem unstable, most of all where that element is among its competing phases.", "r²SCAN can give a metal moments that are too large, or that the real one lacks, and can choose the wrong order."], "structure": {"cell": {"a": 12.488, "b": 3.276, "c": 8.385, "beta": 103.66}, "sites": [["W", "4i", 0.1769, 0, 0.8794], ["W", "4i", 0.3181, 0, 0.6289], ["Co", "2a", 0, 0, 0], ["Co", "2d", 0, 0.5, 0.5], ["P", "4i", 0.0201, 0, 0.3125], ["P", "4i", 0.3255, 0, 0.3446], ["P", "4i", 0.3765, 0, 0.9327]], "relaxed_in": "r²SCAN", "starting_structure": "a calculated one from the Alexandria database"}, "values": {"filled_shells": {"W 5d": {"electrons_per_atom": 5.2, "centre_eV": -3.57, "lower_mark_eV": -8.3, "upper_mark_eV": -0.8}, "Co 3d": {"electrons_per_atom": 7.9, "centre_eV": -2.26, "lower_mark_eV": -4.9, "upper_mark_eV": -0.8}, "P 3p": {"electrons_per_atom": 3.5, "centre_eV": -4.9, "lower_mark_eV": -7.6, "upper_mark_eV": -2.1}}, "states_at_the_fermi_level_per_eV_per_atom": 0.42, "mean_states_per_eV_per_atom_in_ranges_from_the_fermi_level": {"−1.5 to 0 eV": 0.65, "−0.3 to 0 eV": 0.37, "0 to 0.3 eV": 0.45, "0 to 1.5 eV": 0.46}, "shares_at_the_fermi_level_percent": {"W 5d": 48, "Co 3d": 28, "P 3p": 17, "the rest": 7}, "states_at_the_fermi_level_per_eV_per_atom_of_its_element": {"W 5d": 0.61, "Co 3d": 0.72, "P 3p": 0.14}}, "ground_state": {"method": "r²SCAN", "program": "our DFT code", "energy_above_hull_meV_per_atom": 79, "magnetic_order": "antiferromagnetic"}, "notes_on_the_results": {"notes": ["Within 1.5 eV of the Fermi level the density of states, per eV and atom and averaged over about 0.1 eV, is highest (1.01) at −1.30 eV. It stays above half of that from −2.78 to −0.33 eV, which reaches beyond those 1.5 eV. Within 1.5 eV of the Fermi level it is lowest (0.37) at −0.15 eV."]}, "run_times": {"this_property": ["Our DFT code, r²SCAN single point with density of states (24 atoms, 180 k-points, 968-point k-mesh for the density of states, spin-polarised): 4.0 min on 16 vCPUs (AMD EPYC)."]}}